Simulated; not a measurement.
{"formula": "BaIn2F8", "space_group": "C2/m", "property": "band gap", "method": {"name": "HSE06, without phonons or spin–orbit coupling, but for the values that name the coupling", "program": "dft"}, "notes": ["Coordinates of k are in the reciprocal axes of the conventional cell."], "structure": {"cell": {"a": 6.734, "b": 10.263, "c": 4.159, "beta": 98.75}, "sites": [["Ba", "2a", 0, 0, 0], ["In", "4h", 0, 0.3256, 0.5], ["F", "4g", 0, 0.2648, 0], ["F", "4i", 0.3978, 0, 0.2272], ["F", "8j", 0.1882, 0.1415, 0.5608]], "relaxed_in": "r²SCAN", "starting_structure": "a calculated one, made by putting other elements into a structure from the Materials Project or the Crystallography Open Database and relaxing it with the learned potential PET-OMat"}, "values": {"band_gap_eV": 6.13, "gap_type": "direct", "valence_top_at": "Γ", "conduction_bottom_at": "Γ", "least_direct_gap_eV": 6.13, "band_gap_with_spin_orbit_eV": 6.14}, "ground_state": {"method": "r²SCAN", "program": "dft", "energy_above_hull_meV_per_atom": 0, "band_gap_eV": 4.73, "magnetic_order": "none"}, "notes_on_the_results": {"notes": ["The valence bands are as high at a point near k = (0.27, 0, 0.2), to within 0.01 eV.", "The gap with spin–orbit coupling is HSE06's, plus the 0.01 eV that the coupling adds to the gap in r²SCAN on this structure."], "on_the_method": {"known_error": "In our tests on 19 halides to which it gave over 6 eV, HSE06 was 2 eV narrower than the measured gap on average."}}, "run_times": {"this_property": ["HSE06 single point with band energies (11 atoms, 36 k-points, bands at 6 k-points): 18 s on 16 vCPUs (AMD EPYC).", "r²SCAN+SOC single point with band energies (11 atoms, 72 k-points, with a search for the band edges over many further k-points): 11 s on 16 vCPUs (AMD EPYC).", "Together these used 7.7 vCPU-minutes.", "Of these, the runs added for a study of the band edges with spin–orbit coupling (methods run: r²SCAN+SOC) used 2.9 vCPU-minutes.", "A calculation may also rest on runs that weren't added for it."]}}